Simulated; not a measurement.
{"material": "Nb(110) on Al-ended Ti₂AlC(0001) (211 MAX structure)", "family": "metal films on conducting carbides and nitrides", "design": {"metal": "Nb(110)", "substrate": "Ti2AlC(0001):Al"}, "interface": "Nb(110) on Al-ended Ti₂AlC(0001) (211 MAX structure)", "metal_structure": "bcc", "model": "A clean film on a clean face, at 0 K. It is strained to a common cell with at least six of its atoms to a layer, and never to a smaller one or a multiple of that, even where the two lattices match, so it usually meets the face at many different sites. The work of adhesion is the work to part them, or twice the metal's surface energy if that is less. The contact angle follows from it by the Young–Dupré equation.", "method": "r²SCAN+rVV10 with PAW at 450 eV, in the DFT code. The learned potential PET-MAD searched for the face's reconstruction and the film's placing, and DFT relaxed the lowest that it found, with the ceramic's lower half held and the film's outer layers rigid. There is no dipole correction. Each material's crystal and surface energy, and an insulator's band edges, were calculated once beforehand, and aren't among this design's timed runs.", "check_against_measurements": {"summary": "The work of adhesion was compared with published wetting, mostly read at second hand (Samsonov 1980, Xiao 1996, Nicholas 1998, Frage 2002, and others). Nearly all is of liquid drops, whose works were divided by 0.78, the median ratio of the liquids' measured tensions to the calculated surface energies. Only six pairs on these crystals were scored, too few for a verdict. Changes between Ag, Cu, Co and Ni on TiN were 0.89 J/m² off, against 1.68 for predicting none. The one change of substrate was 2.7 J/m² off, against a single doubtful angle for Co on ZrN, so the least change is supported only for a change of metal. On TiN and TiC, Ag, Cu, Co and Sn came out 0.5 to 1.2 J/m² too high. Pairs that reacted in the laboratory or were disputed were left out, though some are allowed here, such as Co on TiC. The angle was not scored, and the height is unchecked. Those six are all on the rock salt structure. Two that were found later, Cu on Mo₂C and Ag on Ti₂SnC, were missed by 0.1 and 0.2 J/m². The second was calculated to wet fully, so its value is just twice silver's surface energy. The other structures are unchecked, as are films of Sb, Bi and compounds.", "properties": {"work of adhesion": {"bar": "missed, with an error in a change of 1.30 J/m² where at most 0.45 was allowed, on 4 independent changes where 8 were needed", "least_change_taken_as_resolved": "1.5 J/m²"}}}, "warnings": ["This face's ending names its highest atoms, or an ionic crystal's highest cation, which needn't make up its whole outer plane."], "work_of_adhesion_J_per_m2": 3.92, "work_to_part_J_per_m2": 3.92, "work_to_part_before_sides_relax_J_per_m2": 4.1, "work_to_part_by_PET_MAD_J_per_m2": 3.66, "given_back_as_sides_relax_J_per_m2": {"film": 0.1, "ceramic": 0.09}, "contact_angle_degrees": 55, "metal_surface_energy_J_per_m2": 2.48, "ceramic_surface_energy_mean_of_both_faces_J_per_m2": 2.33, "first_layer_above_highest_ceramic_atom_angstrom": 2.25, "first_layer_to_nearest_ceramic_atom": {"Nb–Al": {"least_angstrom": 2.75, "mean_angstrom": 2.79, "film_atoms": 11, "film_atoms_near_the_least": 11, "near_means_within_angstrom": 0.35}, "Nb–Ti": {"least_angstrom": 4.58, "mean_angstrom": 4.67, "film_atoms": 11, "film_atoms_near_the_least": 11, "near_means_within_angstrom": 0.35}, "Nb–C": {"least_angstrom": 5.78, "mean_angstrom": 5.88, "film_atoms": 11, "film_atoms_near_the_least": 11, "near_means_within_angstrom": 0.35}}, "in_the_top_angstrom_of_a_cell_of_the_bare_face": "1 Al", "area_angstrom2": 80.5, "film_principal_strains": [-0.0136, -0.0335], "angle_as_laid_between_film_shortest_in_plane_bond_and_face_shortest_repeat_degrees": 0.0, "k_mesh": [5, 2, 1], "crystals": ["Ti₂AlC is indexed in P63/mmc, with a = 3.049 Å, c = 13.687 Å, as DFT relaxed it. It started from the Materials Project's entry mp-12990, which PET-MAD relaxed first."], "structure_relaxed_by_PET_MAD": {"cell_angstrom": [[4.574, -2.641, 0.0], [7.624, 13.204, 0.0], [0.0, 0.0, 31.995]], "elements": ["Al", "Al", "Al", "Al", "Al", "Al", "Al", "Al", "Al", "Al", "Ti", "Ti", "Ti", "Ti", "Ti", "Ti", "Ti", "Ti", "Ti", "Ti", "C", "C", "C", "C", "C", "C", "C", "C", "C", "C", "Ti", "Ti", "Ti", "Ti", "Ti", "Ti", "Ti", "Ti", "Ti", "Ti", "Al", "Al", "Al", "Al", "Al", "Al", "Al", "Al", "Al", "Al", "Ti", "Ti", "Ti", "Ti", "Ti", "Ti", "Ti", "Ti", "Ti", "Ti", "C", "C", "C", "C", "C", "C", "C", "C", "C", "C", "Ti", "Ti", "Ti", "Ti", "Ti", "Ti", "Ti", "Ti", "Ti", "Ti", "Nb", "Nb", "Nb", "Nb", "Nb", "Nb", "Nb", "Nb", "Nb", "Nb", "Nb", "Nb", "Nb", "Nb", "Nb", "Nb", "Nb", "Nb", "Nb", "Nb", "Nb", "Nb", "Nb", "Nb", "Nb", "Nb", "Nb", "Nb", "Nb", "Nb", "Nb", "Nb", "Nb", "Nb", "Nb", "Nb", "Nb", "Nb", "Nb", "Nb", "Nb", "Nb", "Nb", "Nb"], "positions_angstrom": [[7.919, 6.03, 16.994], [6.3, 8.722, 16.986], [5.868, 3.366, 16.913], [4.775, 5.978, 16.948], [4.392, 0.889, 16.905], [2.807, 3.502, 16.9], [3.012, -1.722, 16.921], [1.42, 0.926, 16.907], [9.251, 8.779, 16.964], [7.653, 11.464, 16.941], [9.197, 7.026, 14.653], [7.66, 9.675, 14.643], [7.624, 4.382, 14.676], [6.137, 7.023, 14.661], [6.049, 1.766, 14.611], [4.543, 4.395, 14.631], [4.546, -0.866, 14.616], [3.007, 1.777, 14.613], [10.688, 9.683, 14.634], [1.517, -0.871, 14.626], [10.696, 7.909, 13.489], [9.158, 10.558, 13.479], [9.169, 5.262, 13.514], [7.652, 7.904, 13.501], [7.608, 2.647, 13.486], [6.108, 5.272, 13.504], [6.07, 0.007, 13.455], [4.545, 2.648, 13.46], [4.567, -2.64, 13.47], [3.028, 0.007, 13.462], [7.641, 6.146, 12.357], [6.116, 8.784, 12.351], [6.093, 3.53, 12.336], [4.581, 6.16, 12.352], [4.552, 0.888, 12.315], [3.03, 3.534, 12.321], [3.042, -1.764, 12.324], [1.508, 0.882, 12.317], [9.162, 8.787, 12.341], [7.627, 11.434, 12.332], [9.148, 7.042, 10.059], [7.624, 9.683, 10.059], [7.624, 4.401, 10.059], [6.099, 7.042, 10.059], [6.099, 1.761, 10.059], [4.574, 4.401, 10.059], [4.574, -0.88, 10.059], [3.049, 1.761, 10.059], [10.673, 9.683, 10.059], [1.525, -0.88, 10.059], [7.623, 6.161, 7.792], [6.098, 8.802, 7.792], [6.098, 3.52, 7.792], [4.574, 6.161, 7.792], [4.574, 0.88, 7.792], [3.049, 3.52, 7.792], [10.672, 11.443, 7.792], [1.524, 0.88, 7.792], [9.148, 8.802, 7.792], [7.623, 11.443, 7.792], [10.672, 7.922, 6.618], [9.148, 10.563, 6.618], [9.148, 5.281, 6.618], [7.623, 7.922, 6.618], [7.623, 2.641, 6.618], [6.098, 5.281, 6.618], [6.098, -0.0, 6.618], [4.574, 2.641, 6.618], [12.197, 10.563, 6.618], [3.049, -0.0, 6.618], [9.148, 7.042, 5.5], [7.623, 9.683, 5.5], [7.623, 4.401, 5.5], [6.098, 7.042, 5.5], [6.098, 1.761, 5.5], [4.574, 4.401, 5.5], [4.574, -0.88, 5.5], [3.049, 1.761, 5.5], [10.672, 9.683, 5.5], [9.148, 12.324, 5.5], [5.719, 1.911, 19.244], [2.897, 1.92, 19.214], [4.616, -0.692, 19.219], [6.563, 4.705, 19.247], [3.892, 4.609, 19.247], [7.402, 7.414, 19.323], [4.687, 7.39, 19.298], [8.323, 10.022, 19.293], [10.132, 7.402, 19.313], [9.386, 12.568, 19.232], [11.125, 9.976, 19.262], [6.491, 0.673, 21.694], [3.702, 0.685, 21.691], [0.908, 0.704, 21.697], [7.437, 3.331, 21.711], [4.686, 3.319, 21.698], [8.358, 6.003, 21.732], [5.61, 5.984, 21.719], [9.316, 8.667, 21.735], [6.545, 8.66, 21.738], [10.311, 11.29, 21.71], [7.522, 11.305, 21.724], [5.542, 2.03, 24.165], [2.77, 2.03, 24.165], [4.572, -0.611, 24.165], [6.513, 4.671, 24.165], [3.74, 4.671, 24.165], [7.483, 7.312, 24.165], [4.711, 7.312, 24.165], [8.453, 9.952, 24.165], [10.255, 7.312, 24.165], [9.424, 12.593, 24.165], [11.226, 9.952, 24.165], [6.444, 0.71, 26.495], [3.671, 0.71, 26.495], [0.899, 0.71, 26.495], [7.414, 3.35, 26.495], [4.642, 3.35, 26.495], [8.384, 5.991, 26.495], [5.612, 5.991, 26.495], [9.354, 8.632, 26.495], [6.582, 8.632, 26.495], [10.324, 11.273, 26.495], [7.552, 11.273, 26.495]]}, "structure_relaxed_by_DFT": {"cell_angstrom": [[4.574, -2.641, 0.0], [7.624, 13.204, 0.0], [0.0, 0.0, 31.995]], "elements": ["Al", "Al", "Al", "Al", "Al", "Al", "Al", "Al", "Al", "Al", "Ti", "Ti", "Ti", "Ti", "Ti", "Ti", "Ti", "Ti", "Ti", "Ti", "C", "C", "C", "C", "C", "C", "C", "C", "C", "C", "Ti", "Ti", "Ti", "Ti", "Ti", "Ti", "Ti", "Ti", "Ti", "Ti", "Al", "Al", "Al", "Al", "Al", "Al", "Al", "Al", "Al", "Al", "Ti", "Ti", "Ti", "Ti", "Ti", "Ti", "Ti", "Ti", "Ti", "Ti", "C", "C", "C", "C", "C", "C", "C", "C", "C", "C", "Ti", "Ti", "Ti", "Ti", "Ti", "Ti", "Ti", "Ti", "Ti", "Ti", "Nb", "Nb", "Nb", "Nb", "Nb", "Nb", "Nb", "Nb", "Nb", "Nb", "Nb", "Nb", "Nb", "Nb", "Nb", "Nb", "Nb", "Nb", "Nb", "Nb", "Nb", "Nb", "Nb", "Nb", "Nb", "Nb", "Nb", "Nb", "Nb", "Nb", "Nb", "Nb", "Nb", "Nb", "Nb", "Nb", "Nb", "Nb", "Nb", "Nb", "Nb", "Nb", "Nb", "Nb"], "positions_angstrom": [[7.983, 6.038, 16.988], [6.341, 8.746, 16.964], [5.79, 3.351, 16.908], [4.83, 5.982, 16.941], [4.376, 0.871, 16.881], [2.779, 3.51, 16.879], [3.018, -1.71, 16.884], [1.419, 0.923, 16.872], [9.274, 8.816, 16.932], [7.666, 11.496, 16.906], [9.2, 7.052, 14.662], [7.666, 9.697, 14.646], [7.623, 4.393, 14.688], [6.139, 7.044, 14.672], [6.053, 1.764, 14.601], [4.548, 4.401, 14.632], [4.558, -0.859, 14.604], [3.02, 1.78, 14.604], [10.696, 9.701, 14.629], [1.528, -0.858, 14.615], [10.701, 7.925, 13.495], [9.164, 10.572, 13.478], [9.168, 5.278, 13.532], [7.655, 7.922, 13.513], [7.61, 2.657, 13.498], [6.109, 5.287, 13.519], [6.078, 0.015, 13.45], [4.55, 2.659, 13.459], [4.575, -2.628, 13.464], [3.037, 0.017, 13.455], [7.644, 6.158, 12.371], [6.117, 8.794, 12.361], [6.099, 3.542, 12.345], [4.583, 6.172, 12.366], [4.558, 0.897, 12.312], [3.037, 3.544, 12.324], [3.047, -1.754, 12.32], [1.514, 0.892, 12.313], [9.163, 8.798, 12.344], [7.631, 11.443, 12.331], [9.148, 7.042, 10.059], [7.624, 9.683, 10.059], [7.624, 4.401, 10.059], [6.099, 7.042, 10.059], [6.099, 1.761, 10.059], [4.574, 4.401, 10.059], [4.574, -0.88, 10.059], [3.049, 1.761, 10.059], [10.673, 9.683, 10.059], [1.525, -0.88, 10.059], [7.623, 6.161, 7.792], [6.098, 8.802, 7.792], [6.098, 3.52, 7.792], [4.574, 6.161, 7.792], [4.574, 0.88, 7.792], [3.049, 3.52, 7.792], [10.672, 11.443, 7.792], [1.524, 0.88, 7.792], [9.148, 8.802, 7.792], [7.623, 11.443, 7.792], [10.672, 7.922, 6.618], [9.148, 10.563, 6.618], [9.148, 5.281, 6.618], [7.623, 7.922, 6.618], [7.623, 2.641, 6.618], [6.098, 5.281, 6.618], [6.098, -0.0, 6.618], [4.574, 2.641, 6.618], [12.197, 10.563, 6.618], [3.049, -0.0, 6.618], [9.148, 7.042, 5.5], [7.623, 9.683, 5.5], [7.623, 4.401, 5.5], [6.098, 7.042, 5.5], [6.098, 1.761, 5.5], [4.574, 4.401, 5.5], [4.574, -0.88, 5.5], [3.049, 1.761, 5.5], [10.672, 9.683, 5.5], [9.148, 12.324, 5.5], [5.71, 1.863, 19.235], [2.883, 1.884, 19.182], [4.591, -0.73, 19.186], [6.627, 4.648, 19.244], [3.913, 4.569, 19.225], [7.383, 7.398, 19.318], [4.719, 7.36, 19.32], [8.256, 10.01, 19.248], [10.081, 7.396, 19.278], [9.344, 12.54, 19.191], [11.062, 9.956, 19.217], [6.494, 0.642, 21.653], [3.7, 0.663, 21.651], [0.9, 0.687, 21.656], [7.438, 3.297, 21.676], [4.687, 3.288, 21.654], [8.354, 5.984, 21.703], [5.608, 5.954, 21.691], [9.314, 8.663, 21.697], [6.543, 8.652, 21.704], [10.301, 11.282, 21.668], [7.515, 11.301, 21.684], [5.541, 2.022, 24.063], [2.769, 2.022, 24.063], [4.57, -0.619, 24.063], [6.511, 4.663, 24.063], [3.739, 4.663, 24.063], [7.481, 7.304, 24.063], [4.709, 7.304, 24.063], [8.452, 9.945, 24.063], [10.254, 7.304, 24.063], [9.422, 12.586, 24.063], [11.224, 9.945, 24.063], [6.442, 0.702, 26.393], [3.67, 0.702, 26.393], [0.897, 0.702, 26.393], [7.412, 3.343, 26.393], [4.64, 3.343, 26.393], [8.382, 5.984, 26.393], [5.61, 5.984, 26.393], [9.353, 8.624, 26.393], [6.58, 8.624, 26.393], [10.323, 11.265, 26.393], [7.551, 11.265, 26.393]]}, "run_times": ["search of a film's placings with PET-MAD (124 atoms): 64 s on 16 vCPUs (Intel Xeon).", "r²SCAN+rVV10 relaxation of a slab, 5 runs (44 to 124 atoms): 90 to 361 s each on 16 vCPUs (AMD EPYC, Intel Xeon)."]}